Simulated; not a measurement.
{"formula": "ScInTe3", "space_group": "Cmc2_1", "property": "band gap under pressure", "method": {"name": "r²SCAN+rVV10, from cells of slightly less and more volume with the shape and atoms relaxed, at 0 K", "program": "dft", "known_error": "In our tests of r²SCAN on nine mostly stiff crystals without moments, the gap's dE/d ln V was on average 1.0 eV from the measured one and its dE/dP 7 meV per GPa, though a soft crystal's error per GPa can be many times that."}, "notes": ["Its molecules, chains or layers are only weakly bound to one another, so the modulus, and any slope per GPa, is rough.", "The slopes leave out spin–orbit coupling, which can change them.", "The remaining notes are on the crystal's structure and ground state.", "Without spin–orbit coupling, a narrow gap in r²SCAN+rVV10 of a compound of Sb, Te, Hg or Tl can be too wide as well as too narrow.", "With spin–orbit coupling a gap in r²SCAN+rVV10 is usually too narrow, so it needn't be nearer the real one than the gap without."], "values": {"gap_slope_with_pressure_meV_per_GPa": -106, "gap_slope_with_log_volume_eV": 2.64, "least_direct_gap_slope_with_log_volume_eV": 2.44, "hydrostatic_bulk_modulus_GPa": 25.0}, "structure": {"cell": {"a": 4.281, "b": 21.829, "c": 7.065}, "sites": [["Sc", "4a", 0, 0.1675, 0], ["In", "4a", 0, 0.3808, 0.0805], ["Te", "4a", 0, 0.0582, 0.7543], ["Te", "4a", 0, 0.2683, 0.2817], ["Te", "4a", 0, 0.3965, 0.6951]], "relaxed_in": "r²SCAN+rVV10", "starting_structure": "a calculated one from the Alexandria database"}, "ground_state": {"method": "r²SCAN+rVV10", "program": "dft", "energy_above_hull_meV_per_atom": 14, "band_gap_eV": 0.75, "band_gap_with_spin_orbit_eV": 0.48, "magnetic_order": "none"}, "notes_on_the_results": {"notes": ["With 2% less and more volume (steps of 0.02 in ln V), and the shape and atoms relaxed, the pressure changes by +0.55 and −0.45 GPa, which is a bulk modulus of 25.0 GPa. Each 1% of volume changes a by 0.20%, b by 0.59% and c by 0.21%.", "The r²SCAN+rVV10 gap changes by −54 meV when squeezed and by +51 meV when stretched, so dE/d ln V is 2.64 eV and dE/dP is −105.8 meV per GPa.", "The least direct gap changes by −50 meV when squeezed and by +48 meV when stretched, so its dE/d ln V is 2.44 eV and its dE/dP is −97.8 meV per GPa."]}, "run_times": {"this_property": ["r²SCAN+rVV10 relaxation in a fixed cell, 8 runs (10 atoms, 120 k-points): from 16 s (1 step) to 78 s (5 steps) on 16 vCPUs (AMD EPYC), summing to 6.0 min.", "r²SCAN+rVV10 single point with band energies (10 atoms, 80 k-points, bands at 31 k-points): 29 s on 16 vCPUs (Intel Xeon).", "r²SCAN+rVV10 single point with band energies, 2 runs (10 atoms, 60 k-points, bands at 31 k-points): 38 to 42 s each on 4 vCPUs (AMD EPYC).", "Together these used 1.8 vCPU-hours."]}}